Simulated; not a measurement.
{"formula": "Li2Co3O6", "space_group": "Cc", "property": "refractive index and optical absorption", "method": {"name": "r²SCAN+U by independent particles, moved to HSE06's gap, without excitons, local fields, phonons or spin–orbit coupling", "program": "dft", "known_error": "We have no test on magnets, and in our tests on 54 other crystals with direct gaps over 1.2 eV, it missed the refractive index measured below the gap by 3% on average."}, "notes": ["In a magnet one shift for all transitions is crude, and those within an ion's own shell, which colour many such crystals, are missing.", "The onsets share the error of HSE06's gap. In our tests on 44 magnetic insulators of 3d metals, HSE06 missed the measured gap, mostly an edge of absorption, by 0.7 eV on average, and was usually too wide.", "The remaining notes are on the crystal's structure and ground state.", "In our tests on oxides, the gap in r²SCAN with a U missed measured ones by 0.5 eV on average, and was about as often too wide as too narrow.", "r²SCAN+U can choose the wrong magnetic order, or give one to a crystal that really has none."], "values": {"refractive_index_at_long_wavelengths": 2.41, "electronic_permittivity": 5.83, "refractive_index_at_589_nm": 2.62, "refractive_index_at_589_nm_by_polarisation": {"perpendicular to the ab plane": 2.32, "along b": 2.74, "along a": 2.76}, "birefringence_at_long_wavelengths": 0.351, "birefringence_at_589_nm": 0.444, "abbe_number": null, "onset_of_direct_absorption_at_1_per_μm_eV": 2.71, "onset_above_band_gap_eV": 0.04, "onset_of_direct_absorption_at_10_per_μm_eV": 2.77, "direct_absorption_at_589_nm_per_μm": 0, "efficiency_of_an_ideal_solar_cell_0.5_μm_thick_by_direct_absorption_percent": 8.5}, "structure": {"cell": {"a": 8.363, "b": 4.83, "c": 10.047, "beta": 106.26}, "sites": [["Li", "4a", 0, 0.0825, 0], ["Li", "4a", 0.167, 0.4109, 0.5031], ["Co", "4a", 0.0777, 0.418, 0.242], ["Co", "4a", 0.2486, 0.0826, 0.7497], ["Co", "4a", 0.4124, 0.4156, 0.2426], ["O", "4a", 0.0502, 0.2475, 0.6412], ["O", "4a", 0.1104, 0.0914, 0.3481], ["O", "4a", 0.2064, 0.2504, 0.1409], ["O", "4a", 0.2789, 0.4258, 0.8481], ["O", "4a", 0.3775, 0.2513, 0.6409], ["O", "4a", 0.4541, 0.0849, 0.349]], "relaxed_in": "r²SCAN+U (U = 2.3 eV on Co)", "starting_structure": "a calculated one from the Materials Project"}, "ground_state": {"method": "r²SCAN+U", "program": "dft", "energy_above_hull_meV_per_atom": 46, "magnetic_order": "antiferromagnetic"}, "notes_on_the_results": {"notes": ["Every transition is moved up by 1.11 eV, which makes the least direct gap 2.69 eV, as in HSE06. That is also its band gap, to within 0.02 eV.", "The transition across r²SCAN+U's least direct gap is forbidden or nearly so: its Kane energy 2|p|²/m is under 0.01 eV. The first transition at that point whose mean Kane energy is 1 eV or more lies 2.72 eV higher. But absorption is strong just above that gap, so the transition across the least direct gap doesn't describe the edge.", "The polarisations' onsets lie close together: their spread, from where one reaches 1 per μm to where all do, is 0.03 eV.", "Up to 10 eV, the mean ε₂, smoothed by 0.1 eV, has peaks of 5.5 at 3.5 eV, 8.7 at 5.4 eV and 5.9 at 7.1 eV.", "The mean index rises by 0.2457 from 656 to 486 nm, for an Abbe number of 6.6, which doesn't count, since the crystal absorbs at or near those wavelengths.", "Sunlight (AM1.5G) offers 4.3 mA/cm² above the band gap of 2.67 eV, of which a film 500 nm thick on a mirror, with no reflection at its front, absorbs 3.9. With only the radiative loss of a perfect absorber with that gap, a film's efficiency would be 8.5%.", "The remaining notes are on the crystal's structure and ground state.", "Another structure of this formula, one built by analogy with a form of Li₂Ni₃O₆, in space group P-1, lies 14 meV per atom below the crystal."]}, "run_times": {"this_property": ["HSE06 single point with band energies (44 atoms, 30 k-points, bands at 8 k-points, spin-polarised): 8.6 min on 32 vCPUs (Intel Xeon).", "r²SCAN+U single point with independent-particle optics (44 atoms, 120 k-points, 30-point k-mesh for the optics, 346 bands, k·p interpolation between the k-points, spin-polarised): 7.2 min on 16 vCPUs (Intel Xeon).", "r²SCAN+U single point with independent-particle optics (44 atoms, 120 k-points, 1 k-point for the optics, 116 empty bands, spin-polarised): 17 min on 16 vCPUs (Intel Xeon).", "Together these used 11 vCPU-hours."]}}